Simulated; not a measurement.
{"formula": "Rb3Sc3PaS8", "space_group": "R-3m", "property": "orbital make-up of the electronic states", "method": {"name": "r²SCAN+rVV10, with Löwdin's projections of the states", "program": "our DFT code", "known_error": "In our tests on 61 crystals, our DFT code and VASP agreed within 0.05 eV on a centre and 1 point on a share nine times in ten, but another choice of orbitals often changes a share by 10 to 60% of itself, and typically moves a centre by 0.1 eV, or by 0.3 for an early metal's d and 0.7 for a metal's p."}, "notes": ["Our DFT code projects the states on free atoms' orbitals, made orthogonal by Löwdin's method, and our own script averages over energy, so counts and shares are approximate.", "A shell's centre is the mean energy of the middle 80% of its filled states, over all its element's atoms, and its marks are the means around their 10% and 90% points. Its count includes its share of the bonds, so a formally empty shell has one too.", "Energies are from the valence-band top, and states are counted down to −12 eV, or −17 for Rb 4p, Sc 3d, Pa 6d and S 3p. A shell may have gaps between its marks, so its centre is a mean and needn't be a level. Weight in a distant band can pull a mark far out, and the centre too.", "In reality the 5f states of Pa are much changed by spin–orbit coupling and by correlation, which are left out, so their figures are only a rough guide.", "The shares of the highest filled and the lowest empty state are means over any states that are degenerate with them. Those within 0.3 eV can differ, since a flatter band nearby can outweigh that state.", "The rest of the states lies in shells that aren't named, such as most elements' outer s, or in no orbital, as between the atoms. Most metals' empty p shells aren't projected on, so their neighbours' counts and shares take in part of that weight.", "The d shells of Sc and Pa are wide enough to take in part of the neighbours' states, so their weight in the filled states can be too high.", "These states are calculated without spin–orbit coupling, which would split Rb 4p.", "The remaining notes are on the crystal's structure and ground state.", "Few compounds of Pa have been made, so a missing competing phase is likelier than usual.", "A partly filled 5f shell has several states in r²SCAN, and a calculation can end in one that is up to 0.1 eV per atom above the lowest, with another gap and another ranking of the magnetic orders.", "r²SCAN puts the filled 5f levels of protactinium too high and the empty ones too low, so the real gap may be much wider than r²SCAN's.", "With spin–orbit coupling a gap in r²SCAN+rVV10 is usually too narrow, so it needn't be nearer the real one than the gap without.", "r²SCAN+rVV10 can choose the wrong magnetic order, or give one to a crystal that really has none."], "caution": "The crystal's structure or ground state is in some doubt; see the notes after the results.", "values": {"filled_shells": {"Rb 4p": {"electrons_per_atom": 6.0, "centre_eV": -12.39, "lower_mark_eV": -13.1, "upper_mark_eV": -12.1}, "Sc 3d": {"electrons_per_atom": 1.6, "centre_eV": null, "lower_mark_eV": null, "upper_mark_eV": -3.0}, "Pa 6d": {"electrons_per_atom": 2.5, "centre_eV": null, "lower_mark_eV": null, "upper_mark_eV": -3.5}, "Pa 5f": {"electrons_per_atom": 1.8, "centre_eV": -1.44, "lower_mark_eV": -3.8, "upper_mark_eV": 0.0}, "S 3p": {"electrons_per_atom": 4.8, "centre_eV": -3.72, "lower_mark_eV": -5.0, "upper_mark_eV": -2.6}}, "shares_within_0.3_eV_of_the_valence_band_top_percent": {"Pa 5f": 91, "Sc 3d": 5, "S 3p": 2, "the rest": 2}, "shares_within_0.3_eV_of_the_conduction_band_bottom_percent": {"Sc 3d": 58, "Pa 6d": 16, "S 3p": 9, "Pa 5f": 5, "the rest": 13}, "shares_of_the_highest_filled_state_percent": {"Pa 5f": 99, "the rest": 1}, "shares_of_the_lowest_empty_state_percent": {"Sc 3d": 50, "Pa 6d": 24, "S 3p": 9, "the rest": 17}, "other_spins_edge_below_the_valence_band_top_eV": 2.14, "other_spins_edge_above_the_conduction_band_bottom_eV": 0.08, "top_and_bottom_have_opposite_spins": false}, "structure": {"cell": {"a": 7.701, "c": 22.998}, "sites": [["Rb", "9d", 0.5, 0, 0.5], ["Sc", "9e", 0.5, 0, 0], ["Pa", "3a", 0, 0, 0], ["S", "6c", 0, 0, 0.2728], ["S", "18h", 0.1603, 0.8397, 0.6042]], "relaxed_in": "r²SCAN+rVV10", "starting_structure": "a calculated one from the Alexandria database"}, "ground_state": {"method": "r²SCAN+rVV10", "program": "our DFT code", "energy_above_hull_meV_per_atom": 13, "magnetic_order": "ferromagnetic", "kind_of_order_is_decided_in_this_method": false}, "notes_on_the_results": {"notes": ["Part of Sc 3d lies far down, among the s bands, which pull its lower mark down to −10.3 eV, and can pull its centre too, which comes out at −4.20 eV, so neither is given as a value.", "Part of Pa 6d lies far down, among the s bands, which pull its lower mark down to −13.7 eV, and can pull its centre too, which comes out at −6.10 eV, so neither is given as a value.", "The highest energy at which Rb 4p holds most of the states is −11.94 eV, and the next band begins 6.25 eV above that.", "The remaining notes are on the crystal's structure and ground state.", "The ground state's moments on protactinium are the spins alone, without the orbital moments that spin–orbit coupling brings. The real moments on protactinium, and their order, may be quite different, or they may vanish.", "The magnetic order is undecided, since the lowest states are too close to rank with confidence. The spins lie 7.7 Å or more apart and hardly couple, so they would be paramagnetic at all but the lowest temperatures."]}, "run_times": {"this_property": ["Our DFT code, r²SCAN+rVV10 single point with density of states (15 atoms, 5×5×5 k-mesh, 9×9×9 k-mesh for the density of states, spin-polarised): 48 s on 16 vCPUs (AMD EPYC)."]}}